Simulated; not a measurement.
{"formula": "MgGe2Br6", "space_group": "C2/m", "property": "orbital make-up of the electronic states", "method": {"name": "r²SCAN+rVV10, with Löwdin's projections of the states", "program": "our DFT code", "known_error": "In our tests on 61 crystals, our DFT code and VASP agreed within 0.05 eV on a centre and 1 point on a share nine times in ten, but another choice of orbitals often changes a share by 10 to 60% of itself, and typically moves a centre by 0.1 eV, or by 0.3 for an early metal's d and 0.7 for a metal's p."}, "notes": ["Our DFT code projects the states on free atoms' orbitals, made orthogonal by Löwdin's method, and our own script averages over energy, so counts and shares are approximate.", "A shell's centre is the mean energy of the middle 80% of its filled states, over all its element's atoms, and its marks are the means around their 10% and 90% points. Its count includes its share of the bonds, so a formally empty shell has one too.", "Energies are from the valence-band top, and states are counted down to −17 eV. A shell may have gaps between its marks, so its centre is a mean and needn't be a level. Weight in a distant band can pull a mark far out, and the centre too.", "The shares of the highest filled and the lowest empty state are means over any states that are degenerate with them. Those within 0.3 eV can differ, since a flatter band nearby can outweigh that state.", "The rest of the states lies in shells that aren't named, such as most elements' outer s, or in no orbital, as between the atoms. Most metals' empty p shells aren't projected on, so their neighbours' counts and shares take in part of that weight.", "These states are calculated without spin–orbit coupling, which would split Br 4p.", "The remaining notes are on the crystal's structure and ground state.", "The gap of a halide in r²SCAN+rVV10 is typically 25 to 35% too narrow, by our tests."], "values": {"filled_shells": {"Ge 4s": {"electrons_per_atom": 2.0, "centre_eV": -6.13, "lower_mark_eV": -8.8, "upper_mark_eV": -0.3}, "Ge 4p": {"electrons_per_atom": 1.6, "centre_eV": null, "lower_mark_eV": null, "upper_mark_eV": -2.4}, "Br 4p": {"electrons_per_atom": 5.4, "centre_eV": -2.51, "lower_mark_eV": -4.4, "upper_mark_eV": -1.1}}, "shares_within_0.3_eV_of_the_valence_band_top_percent": {"Br 4p": 74, "Ge 4s": 24, "Ge 4p": 1, "the rest": 1}, "shares_within_0.3_eV_of_the_conduction_band_bottom_percent": {"Ge 4p": 75, "Br 4p": 12, "the rest": 13}, "shares_of_the_highest_filled_state_percent": {"Br 4p": 74, "Ge 4s": 25, "the rest": 1}, "shares_of_the_lowest_empty_state_percent": {"Ge 4p": 77, "Br 4p": 8, "the rest": 15}}, "structure": {"cell": {"a": 16.998, "b": 3.933, "c": 7.829, "beta": 101.75}, "sites": [["Mg", "2a", 0, 0, 0], ["Ge", "4i", 0.3347, 0, 0.6704], ["Br", "4i", 0.1594, 0, 0.0684], ["Br", "4i", 0.1603, 0, 0.5779], ["Br", "4i", 0.4991, 0, 0.7623]], "relaxed_in": "r²SCAN+rVV10", "starting_structure": "a calculated one from the Alexandria database"}, "ground_state": {"method": "r²SCAN+rVV10", "program": "our DFT code", "energy_above_hull_meV_per_atom": 14, "magnetic_order": "none"}, "notes_on_the_results": {"notes": ["Part of Ge 4p lies far down, among the s bands, which pull its lower mark down to −14.3 eV, and can pull its centre too, which comes out at −4.47 eV, so neither is given as a value."]}, "run_times": {"this_property": ["Our DFT code, r²SCAN+rVV10 single point with density of states (9 atoms, 196 k-points, 1,800-point k-mesh for the density of states): 28 s on 16 vCPUs (Intel Xeon)."]}}